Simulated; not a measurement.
{"formula": "FeCo4Ir", "space_group": "P4/mmm", "property": "relaxed structure and formation energy", "method": {"name": "r²SCAN", "program": "dft", "known_error": "On magnetic metals in our tests, it missed measured formation enthalpies by 0.08 eV per atom and volumes by 2% on average. Its competing phases and elements may have used any of our builds. Put on one zero, their energies agreed within 0.13 meV per atom in nine of ten, but about one magnetic run in fifty ended in another state."}, "notes": ["A learned potential took the relaxation's first steps, and DFT finished it. No distortion of lower symmetry was looked for, except any that an order of spins or orbitals brings, so the crystal may be unstable against one.", "The values with spin–orbit coupling rest on a further run, with no atom moved and the spins started along c. All the others leave it out.", "The hull is built from a list of measured and predicted phases of these elements, in the same method. Most of those were relaxed by a learned potential and then loosely by DFT, which in a few left the potential's cell as it was.", "In our tests the cohesive energies of 22 transition metals missed by 0.4 eV per atom on average, and a compound carries its elements' errors in proportion.", "The states at the Fermi level are averaged over about 0.1 eV.", "A label such as Co1 counts that element's sites, in the structure's order.", "The formation energy is relative to ferromagnetic bcc Fe, ferromagnetic fcc Co (lower in r²SCAN than its usual form) and fcc Ir.", "Our list of phases has no other structure of this formula, so none was compared.", "r²SCAN puts the magnetic metals Cr, Fe and Co too low in energy beside many of their compounds, so one that has been made can seem unstable, most of all where that element is among its competing phases. In our tests, the formation energies of CoSb, Co₂P, Zr₂Co, HfCo₂, FeGe, FeSi and Cr₃Si lay about 0.1 to 0.2 eV per atom above measured ones, but those of Pt's alloys with Cr or Fe (CrPt₃, FePt, FePt₃ and Fe₃Pt) lay about as far below.", "The magnetic orders were compared without spin–orbit coupling, which is strong on Ir, and can change which is lowest.", "r²SCAN can give a metal moments that are too large, or that the real one lacks, and can choose the wrong order."], "caution": "Some of these results are doubtful; see the notes after them.", "values": {"formation_energy_eV_per_atom": -0.054, "energy_above_hull_meV_per_atom": 23, "cohesive_energy_eV_per_atom": 5.17, "band_gap_eV": 0.0, "states_at_fermi_level_per_eV_per_atom": 0.66, "unenhanced_sommerfeld_coefficient_mJ_per_K2_per_mol_of_atoms": 1.56, "density_g_per_cm3": 11.32, "volume_Å3_per_atom": 11.82, "magnetic_order": "ferromagnetic", "kind_of_order_is_decided_in_this_method": true, "net_moment_μB_per_formula_unit": 11.7, "formation_energy_with_spin_orbit_eV_per_atom": -0.054, "band_gap_with_spin_orbit_eV": 0.0, "states_at_fermi_level_with_spin_orbit_per_eV_per_atom": 0.68, "dimensions_of_bonding": 3, "is_polar": false, "nearest_neighbours_Å": {"Co–Co": 2.44, "Fe–Co": 2.46, "Co–Ir": 2.57}, "neighbours": {"Fe": "10 Co (8 at 2.46 and 2 at 2.79 Å) and 4 Fe at 2.84 Å", "Co1": "8 Co (4 at 2.44 and 4 at 2.84 Å), 4 Ir at 2.57 Å and 1 Fe at 2.79 Å", "Co2": "9 Co (4 at 2.44, 1 at 2.83 and 4 at 2.84 Å) and 4 Fe at 2.46 Å", "Ir": "8 Co at 2.57 Å and 4 Ir at 2.84 Å"}, "lowest_mixture_of_other_formulas": [{"formula": "Co", "share_of_atoms": 0.476}, {"formula": "Fe3Co4", "space_group": "I4/mmm", "share_of_atoms": 0.333, "formation_energy_eV_per_atom": -0.189, "structure_is_from": "Alexandria"}, {"formula": "FeIr7", "space_group": "Fm-3m", "share_of_atoms": 0.191, "formation_energy_eV_per_atom": -0.071, "structure_is_from": "Alexandria"}], "energy_above_that_mixture_meV_per_atom": 23}, "structure": {"cell": {"a": 2.84, "c": 8.798}, "sites": [["Fe", "1a", 0, 0, 0], ["Co", "2g", 0, 0, 0.3175], ["Co", "2h", 0.5, 0.5, 0.1607], ["Ir", "1d", 0.5, 0.5, 0.5]], "relaxed_in": "r²SCAN", "before_relaxation": {"source": "a calculated one from the Alexandria database", "space_group": "Pmmm", "cell": {"a": 2.581, "b": 3.55, "c": 7.694}, "sites": [["Fe", "1a", 0, 0, 0], ["Co", "2q", 0, 0, 0.322], ["Co", "2t", 0.5, 0.5, 0.1626], ["Ir", "1h", 0.5, 0.5, 0.5]]}}, "notes_on_the_results": {"notes": ["The crystal's relaxation moved far from the starting structure.", "The crystal's relaxation began in space group Pmmm with 6 atoms in the primitive cell, and ended within 0.03 Å of the higher symmetry of space group P4/mmm."]}, "run_times": {"relaxation_and_ground_state": ["The learned potential PET-OMat, first guess at the structure, which DFT may not use (6 atoms): 6 s on 4 vCPUs (AMD EPYC).", "r²SCAN single point, 26 runs (6 atoms): from 10 s (648 k-points, light settings) to 61 s (1,232 k-points, spin-polarised) on 4 vCPUs (Intel Xeon), summing to 12 min.", "r²SCAN single point, 31 runs (12 atoms, spin-polarised): from 10 s to 52 s (both of those: 320 k-points, light settings) on 16 vCPUs (Intel Xeon), summing to 11 min.", "r²SCAN relaxation, 11 runs (spin-polarised): from 10 s (6 atoms, 486 k-points, 7 steps) to 74 s (12 atoms, 288 k-points, 12 steps) on 16 vCPUs (Intel Xeon), summing to 6.8 min.", "r²SCAN single point with band energies (6 atoms, 1,152 k-points, bands at 288 k-points, spin-polarised): 12 s on 16 vCPUs (Intel Xeon).", "r²SCAN single point with density of states (6 atoms, 288 k-points, 2,304-point k-mesh for the density of states, spin-polarised): 27 s on 4 vCPUs (Intel Xeon).", "r²SCAN+SOC single point with density of states (6 atoms, 288 k-points, 2,304-point k-mesh for the density of states): 29 s on 16 vCPUs (Intel Xeon).", "Together these used 5.7 vCPU-hours."]}}